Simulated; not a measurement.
{"formula": "CsKZrCl6", "space_group": "P-31c", "property": "effective masses", "method": {"name": "r²SCAN+rVV10 without spin–orbit coupling or phonons, as the bare bands' conductivity masses, averaged over each edge's carriers at 300 K", "program": "The DFT code and BoltzTraP2 26.3.1"}, "notes": ["A carrier's mass is the harmonic mean over directions.", "The distance to the next band is the least at one k-point, among the states within 0.1 eV of the edge.", "A density-of-states mass gives the effective density of states at 300 K, and can lie under the conductivity mass where a band isn't parabolic.", "Coordinates of k are in the reciprocal axes of the conventional cell.", "The remaining notes are on the crystal's structure and ground state.", "The gap of a halide in r²SCAN+rVV10 is typically 25 to 35% too narrow, by our tests."], "caution": "Some of these results are doubtful; see the notes after them.", "values": {"electron_mass_mₑ": 18, "electron_masses_by_direction_mₑ": {"in the ab plane": 21, "along c": 14}, "electron_density_of_states_mass_mₑ": 12, "effective_density_of_conduction_states_at_300_K_per_cm3": 9.9e+20, "conduction_bottom_at": "Γ", "distance_to_the_next_conduction_band_eV": 0.0, "hole_mass_mₑ": 21, "hole_masses_by_direction_mₑ": {"in the ab plane": 23, "along c": 17}, "hole_density_of_states_mass_mₑ": 19, "effective_density_of_valence_states_at_300_K_per_cm3": 2.1e+21, "valence_top_at": "near k = (0.54, −0.26, 0.41)", "distance_to_the_next_valence_band_eV": 0.0}, "structure": {"cell": {"a": 7.636, "c": 12.665}, "sites": [["Cs", "2b", 0, 0, 0], ["K", "2c", "1/3", "2/3", 0.25], ["Zr", "2d", "2/3", "1/3", 0.25], ["Cl", "12i", 0.061, 0.411, 0.6366]], "relaxed_in": "r²SCAN+rVV10", "starting_structure": "a calculated one from the Alexandria database"}, "ground_state": {"method": "r²SCAN+rVV10", "program": "dft", "energy_above_hull_meV_per_atom": 77, "magnetic_order": "none"}, "notes_on_the_results": {"on_the_method": {"known_error": "We have no test on bands as narrow as its electrons' and holes', whose masses depend strongly on the functional, and whose real carriers often hop as small polarons."}}, "run_times": {"this_property": ["r²SCAN+rVV10 single point with band energies, 4 runs (18 atoms, 18 k-points): from 12 s (bands at 24 k-points) to 80 s (bands at 320 k-points) on 16 vCPUs (Intel Xeon), summing to 2.7 min.", "r²SCAN+rVV10 single point with band energies, 2 runs (18 atoms, 18 k-points): 7 s (bands at 1 k-point) and 9 s (bands at 8 k-points) on 4 vCPUs (AMD EPYC).", "BoltzTraP2, band interpolation and Boltzmann transport (18 atoms, 19 bands, 96 irreducible k-points): 9 s on 4 vCPUs (AMD EPYC).", "Together these used 44 vCPU-minutes."]}}